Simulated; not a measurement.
{"material": "amorphous SiO₂/largely crystalline HfO₂ with an oxide layer of 50% Li and 50% P", "family": "dipole layers between amorphous silica and largely crystalline hafnia", "design": {"dopant": "Li", "codopant": "P", "share": 50}, "added_cations_1e14_per_cm2": {"Li": 3.63, "P": 3.63}, "method": "Learned potentials made this structure. NEP89 quenched the two films, and PET-MAD relaxed them, and then, with every mass set to 25 u, melted the middle of the stack at 5000 K, held it at 3200 K for 4.5 ps, cooled it to 1400 K in 9 ps and then to 100 K, and relaxed it. r²SCAN at 500 eV (PAW, Γ point, dipole correction) then relaxed it for up to 12 steps, towards 0.12 eV/Å. Atoms tagged 0 stayed where the potentials put them, and those tagged 2 moved as one body. The undoped stacks' and crystalline oxides' values were calculated beforehand in the DFT code, with the same PAW files. A threshold shift is the vacuum step of a blank, which is the same stack with a layer of HfO₂, less this stack's. In trials with P alone, no chain of bonds joined the silica to the hafnia in 3 of 16 cells. The shift of such a cell is that of two separate faces with the oxide between them, and not of a bonded gate stack.", "check_against_measurements": "This method missed its check: for six elements, differences between mean shifts were 0.32 V off, where 0.25 was allowed and predicting no change gives 0.44. That supports a large change's direction, and not its size. The other quantities are unchecked. No measured shift was compared for Li. No measured shift was compared for P.", "limits": "There is no silicon channel, gate metal or fixed charge, and the layer was put at the interface by hand. The potentials have no explicit long-range electrostatics. PET-MAD's energies favour large dipoles more than r²SCAN's do, so it probably exaggerates differences between layers. The slab's free faces can set its gap. The melt's height is fixed by an assumed volume for each oxide, which the added thickness mostly repeats.", "note": "This is one small glass. Its step scatters from glass to glass by 0.6 to 1.2 V, depending on the layer, so only the mean of many is a prediction. A state's shares are as the DFT code divides it among the atoms, and another division would give other shares.", "zero_of_the_shifts": "The blank only adds HfO₂ to HfO₂, which should shift nothing, yet its vacuum step lies 0.26 ± 0.05 V from that of the stack with no layer, for an unknown cause. So the zero of these shifts is unsure by about that much, and those from the blank were mostly more negative than the measured ones.", "threshold_shift_of_all_cells_V": {"mean": -0.717, "standard_error": 0.1, "cells": 127, "mean_from_the_stack_with_no_layer": -0.445}, "r2SCAN": {"vacuum_step_hafnia_less_silica_eV": -1.096, "slab_gap_eV": 4.271, "highest_filled_state_shares": {"O": 0.91, "Si": 0.01, "Hf": 0.05, "Li": 0.03, "P": 0.0}, "lowest_empty_state_shares": {"O": 0.39, "Si": 0.0, "Hf": 0.61, "Li": 0.0, "P": 0.0}, "threshold_shift_V": -0.424, "largest_force_left_eV_per_angstrom": 0.498, "dopants": {"Li": {"effective_coordination_number": 3.11, "oxygen_bond_angstrom": 1.896, "share_of_its_oxygens_on_Si": 0.22, "share_of_its_oxygens_on_Hf": 0.44}, "P": {"effective_coordination_number": 3.85, "oxygen_bond_angstrom": 1.536, "share_of_its_oxygens_on_Si": 0.07, "share_of_its_oxygens_on_Hf": 0.67}}, "Si_O_Si_bridges": 47, "oxygens_on_one_Si": 2, "O_O_bonds": 0}, "structure_from_the_learned_potentials": {"cell_angstrom": [10.5, 10.5, 29.0], "elements": "O Si O Si O O O Si O O Si Si O O Si Si O Si O Si O O O O O O Si O O Si Si O Si O O O O O O O O O Si O Si Si Si Si O O O O O O O O Si Si O O O O Si Si O O Si O O O O Si O O Hf O Hf O O O O O O O Hf Hf O Hf O O O O O O O O O O O Hf O Hf O O O Hf Hf O Hf O Hf O O O O Hf O O O O O Hf Hf Hf O Hf O Hf O O O O O Hf Hf O Hf Hf Hf O Hf O Hf O O Li O O P O O Li Li Li O P O P P O O O O O", "tags": "10011010111001110001011000111001110010000001100101111000100010110011111012112111111111122212211122222221211122212221212122211111222121122221112211111111111111111111", "positions_angstrom": [[7.282, 9.946, 10.883], [8.084, 5.656, 6.608], [2.458, 1.23, 7.805], [0.429, 1.584, 11.953], [4.038, 6.018, 9.905], [4.621, 7.228, 5.513], [2.471, 3.041, 9.862], [8.967, 0.831, 7.193], [4.062, 7.056, 12.247], [5.744, 8.009, 10.367], [2.834, 3.299, 11.417], [7.81, 8.662, 6.81], [7.625, 8.585, 8.443], [8.402, 6.829, 10.589], [3.095, 6.256, 11.209], [6.586, 9.153, 9.585], [8.011, 5.58, 8.237], [2.859, 3.557, 5.775], [8.404, 7.239, 6.281], [8.327, 6.769, 12.219], [5.014, 1.647, 7.251], [9.143, 8.013, 12.872], [9.702, 2.668, 12.056], [6.356, 9.006, 6.178], [0.539, 3.223, 7.973], [4.599, 8.04, 7.977], [5.915, 2.546, 11.297], [9.26, 4.404, 10.188], [6.74, 6.911, 12.587], [5.016, 5.669, 5.927], [3.93, 6.607, 8.403], [9.977, 9.308, 10.907], [1.236, 7.39, 9.223], [2.566, 4.854, 11.801], [9.648, 1.973, 6.244], [4.716, 5.544, 7.505], [0.748, 0.967, 10.473], [10.43, 6.488, 8.961], [6.643, 5.344, 5.843], [5.637, 10.237, 8.766], [2.336, 6.854, 8.161], [2.965, 3.714, 7.387], [6.07, 1.26, 8.398], [7.168, 3.523, 11.621], [5.5, 7.745, 11.965], [10.417, 3.417, 6.454], [4.815, 8.59, 6.447], [10.367, 9.1, 12.483], [9.85, 0.458, 8.487], [1.083, 8.539, 13.318], [7.658, 10.19, 13.659], [1.836, 2.359, 12.319], [1.819, 7.135, 10.728], [3.967, 4.629, 5.18], [7.546, 1.38, 7.751], [0.984, 8.976, 9.052], [6.647, 10.292, 12.365], [3.644, 0.997, 6.662], [3.87, 9.921, 6.232], [9.304, 4.615, 6.223], [4.428, 3.087, 11.644], [1.226, 3.705, 5.472], [9.031, 5.842, 9.467], [8.752, 3.932, 11.659], [8.76, 9.914, 6.405], [3.258, 1.998, 5.416], [0.117, 10.185, 9.687], [5.467, 9.22, 12.665], [5.972, 2.175, 9.722], [8.844, 5.262, 12.621], [0.03, 0.287, 12.887], [2.073, 2.758, 8.339], [4.886, 7.722, 20.082], [3.255, 9.122, 21.998], [8.636, 3.812, 18.454], [6.911, 7.558, 18.34], [1.502, 8.007, 22.283], [10.313, 5.16, 17.988], [1.513, 2.451, 20.177], [8.036, 9.233, 16.038], [8.495, 10.455, 19.945], [10.219, 7.841, 18.132], [3.148, 2.543, 18.203], [10.364, 6.039, 15.513], [3.282, 0.98, 19.638], [3.151, 6.43, 19.765], [6.758, 4.528, 18.367], [10.253, 0.094, 23.386], [8.502, 4.192, 23.812], [5.001, 4.191, 23.82], [3.382, 9.891, 18.168], [8.504, 1.386, 23.761], [1.505, 9.446, 23.81], [5.03, 10.437, 20.038], [3.554, 5.194, 17.446], [1.518, 7.72, 20.198], [10.252, 9.122, 21.997], [8.502, 9.444, 23.812], [5.002, 6.634, 23.762], [3.254, 5.342, 23.388], [10.25, 1.344, 21.801], [3.255, 0.091, 23.389], [1.5, 6.636, 23.755], [8.383, 2.52, 20.087], [1.499, 1.387, 23.759], [10.257, 1.043, 19.72], [10.31, 6.555, 19.672], [10.321, 2.52, 18.309], [6.753, 0.092, 23.388], [3.255, 3.872, 21.997], [8.501, 2.756, 22.286], [7.811, 2.026, 17.502], [6.749, 3.873, 21.999], [3.254, 1.345, 21.806], [5.003, 9.443, 23.815], [1.497, 3.637, 18.434], [6.747, 6.596, 21.806], [9.244, 0.79, 15.224], [6.75, 9.123, 21.996], [8.649, 7.802, 20.173], [10.252, 6.594, 21.802], [8.501, 8.007, 22.286], [6.751, 5.341, 23.39], [1.348, 9.171, 17.896], [1.607, 5.15, 19.754], [8.504, 9.006, 18.435], [6.763, 10.07, 18.21], [5.161, 8.935, 18.479], [1.506, 4.194, 23.812], [3.254, 6.595, 21.805], [5.006, 1.386, 23.764], [5.082, 2.554, 20.078], [8.504, 6.633, 23.756], [4.894, 3.714, 18.302], [6.741, 6.174, 19.705], [10.254, 3.87, 21.997], [5.003, 8.005, 22.287], [1.504, 2.756, 22.285], [10.254, 5.342, 23.385], [1.405, 9.294, 16.001], [6.719, 1.057, 19.682], [6.686, 0.886, 15.579], [5.002, 2.755, 22.289], [6.751, 1.347, 21.804], [4.811, 5.211, 19.745], [0.519, 10.438, 14.809], [9.045, 4.005, 16.34], [1.1, 3.94, 16.37], [8.004, 10.453, 15.172], [2.408, 7.236, 17.897], [10.076, 10.378, 17.967], [2.556, 8.41, 14.49], [9.654, 1.514, 16.835], [0.502, 7.626, 14.983], [2.858, 6.712, 15.409], [6.484, 1.972, 16.699], [1.484, 10.485, 19.657], [10.338, 4.833, 16.349], [3.389, 6.642, 16.788], [5.871, 3.254, 16.214], [5.503, 1.604, 17.852], [4.662, 7.461, 17.039], [6.084, 1.278, 12.29], [8.625, 5.29, 19.864]]}, "structure_after_r2SCAN": {"cell_angstrom": [10.5, 10.5, 29.0], "elements": "O Si O Si O O O Si O O Si Si O O Si Si O Si O Si O O O O O O Si O O Si Si O Si O O O O O O O O O Si O Si Si Si Si O O O O O O O O Si Si O O O O Si Si O O Si O O O O Si O O Hf O Hf O O O O O O O Hf Hf O Hf O O O O O O O O O O O Hf O Hf O O O Hf Hf O Hf O Hf O O O O Hf O O O O O Hf Hf Hf O Hf O Hf O O O O O Hf Hf O Hf Hf Hf O Hf O Hf O O Li O O P O O Li Li Li O P O P P O O O O O", "tags": "10011010111001110001011000111001110010000001100101111000100010110011111012112111111111122212211122222221211122212221212122211111222121122221112211111111111111111111", "positions_angstrom": [[7.243, 9.977, 10.847], [8.084, 5.656, 6.608], [2.458, 1.23, 7.805], [0.436, 1.589, 11.923], [4.035, 5.99, 9.891], [4.621, 7.228, 5.513], [2.445, 3.054, 9.861], [8.967, 0.831, 7.193], [4.096, 7.004, 12.229], [5.756, 7.987, 10.355], [2.811, 3.334, 11.409], [7.81, 8.662, 6.81], [7.625, 8.585, 8.443], [8.415, 6.836, 10.59], [3.102, 6.254, 11.195], [6.576, 9.145, 9.571], [8.011, 5.58, 8.237], [2.859, 3.557, 5.775], [8.404, 7.239, 6.281], [8.348, 6.782, 12.222], [5.014, 1.647, 7.251], [9.176, 8.039, 12.845], [9.72, 2.678, 12.019], [6.356, 9.006, 6.178], [0.539, 3.223, 7.973], [4.599, 8.04, 7.977], [5.871, 2.591, 11.251], [9.236, 4.399, 10.17], [6.765, 6.928, 12.591], [5.016, 5.669, 5.927], [3.93, 6.607, 8.403], [9.89, 9.366, 10.86], [1.237, 7.389, 9.217], [2.509, 4.878, 11.801], [9.648, 1.973, 6.244], [4.716, 5.544, 7.505], [0.783, 0.951, 10.462], [10.43, 6.488, 8.961], [6.643, 5.344, 5.843], [5.637, 10.237, 8.766], [2.336, 6.854, 8.161], [2.965, 3.714, 7.387], [6.07, 1.26, 8.398], [7.169, 3.484, 11.63], [5.512, 7.726, 11.956], [10.417, 3.417, 6.454], [4.815, 8.59, 6.447], [10.364, 9.136, 12.409], [9.85, 0.458, 8.487], [1.209, 8.575, 12.986], [7.578, 10.379, 13.546], [1.843, 2.359, 12.308], [1.835, 7.13, 10.705], [3.967, 4.629, 5.18], [7.546, 1.38, 7.751], [0.984, 8.976, 9.052], [6.546, 10.335, 12.28], [3.644, 0.997, 6.662], [3.87, 9.921, 6.232], [9.304, 4.615, 6.223], [4.416, 3.208, 11.588], [1.226, 3.705, 5.472], [9.03, 5.846, 9.466], [8.744, 3.928, 11.642], [8.76, 9.914, 6.405], [3.258, 1.998, 5.416], [0.117, 10.189, 9.67], [5.438, 9.211, 12.628], [5.955, 2.226, 9.68], [8.853, 5.26, 12.601], [-0.008, 0.308, 12.865], [2.073, 2.758, 8.339], [4.684, 8.212, 19.757], [3.056, 9.631, 21.682], [8.392, 4.302, 18.184], [6.709, 8.036, 18.038], [1.304, 8.517, 21.968], [10.047, 5.63, 17.658], [1.301, 2.967, 19.865], [7.972, 9.702, 15.913], [8.297, 10.957, 19.649], [10.063, 8.311, 17.824], [2.941, 3.102, 17.891], [10.11, 6.452, 15.185], [3.136, 1.504, 19.324], [2.952, 6.952, 19.469], [6.55, 5.053, 18.028], [10.055, 0.604, 23.07], [8.303, 4.702, 23.497], [4.802, 4.701, 23.504], [3.222, 10.433, 17.904], [8.306, 1.896, 23.446], [1.306, 9.956, 23.494], [4.857, 10.933, 19.752], [3.591, 5.761, 16.936], [1.321, 8.228, 19.873], [10.054, 9.631, 21.681], [8.303, 9.953, 23.496], [4.804, 7.144, 23.447], [3.056, 5.851, 23.073], [10.051, 1.854, 21.486], [3.056, 0.6, 23.073], [1.301, 7.145, 23.439], [8.165, 3.03, 19.784], [1.3, 1.897, 23.443], [10.057, 1.518, 19.398], [10.098, 7.056, 19.354], [10.084, 3.004, 18.002], [6.554, 0.602, 23.073], [3.057, 4.382, 21.682], [8.303, 3.266, 21.971], [7.572, 2.5, 17.22], [6.55, 4.382, 21.683], [3.056, 1.854, 21.491], [4.805, 9.952, 23.5], [1.254, 4.101, 18.152], [6.549, 7.105, 21.491], [9.008, 1.31, 14.972], [6.552, 9.633, 21.681], [8.455, 8.294, 19.86], [10.054, 7.104, 21.486], [8.303, 8.517, 21.97], [6.553, 5.85, 23.075], [1.198, 9.686, 17.636], [1.406, 5.674, 19.378], [8.339, 9.506, 18.124], [6.573, 10.56, 17.922], [4.974, 9.447, 18.164], [1.307, 4.703, 23.496], [3.056, 7.105, 21.489], [4.808, 1.895, 23.449], [4.884, 3.056, 19.75], [8.306, 7.142, 23.44], [4.689, 4.238, 17.918], [6.525, 6.673, 19.391], [10.055, 4.38, 21.681], [4.804, 8.514, 21.972], [1.306, 3.266, 21.969], [10.055, 5.851, 23.07], [1.394, 10.017, 15.792], [6.524, 1.557, 19.377], [6.49, 1.256, 15.332], [4.803, 3.264, 21.973], [6.553, 1.856, 21.489], [4.572, 5.7, 19.382], [0.197, 10.911, 14.805], [8.852, 4.396, 16.027], [0.894, 4.41, 16.073], [7.848, 10.875, 14.999], [2.355, 7.754, 17.58], [9.919, 10.828, 17.713], [2.344, 9.169, 14.341], [9.364, 2.514, 16.272], [1.008, 7.155, 14.189], [2.661, 7.27, 15.078], [6.258, 2.404, 16.402], [1.326, 11.013, 19.374], [10.112, 5.274, 16.052], [3.31, 7.215, 16.413], [5.681, 3.671, 15.847], [5.254, 2.07, 17.535], [4.526, 8.131, 16.56], [5.88, 1.275, 12.184], [8.412, 5.784, 19.571]]}, "run_times": ["melt and quench of 2 cells with the learned potential PET-MAD, 64 runs (164 atoms): 2,331 to 5,961 s each on 4 vCPUs (AMD EPYC, Intel Xeon).", "r²SCAN relaxation, 128 runs (164 atoms): 110 to 1,378 s each on 16 vCPUs (AMD EPYC, Intel Xeon).", "HSE06 single point, 4 runs (164 atoms): 411 to 694 s each on 16 vCPUs (AMD EPYC, Intel Xeon)."]}